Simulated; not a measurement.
{"formula": "Mn5Si2O10", "space_group": "P2_1/c", "property": "refractive index and optical absorption", "method": {"name": "r²SCAN+U by independent particles, moved to HSE06's gap, without excitons, local fields, phonons or spin–orbit coupling", "program": "dft", "known_error": "We have no test on magnets, and in our tests on 54 other crystals with direct gaps over 1.2 eV, it missed the refractive index measured below the gap by 3% on average."}, "notes": ["In a magnet one shift for all transitions is crude, and those within an ion's own shell, which colour many such crystals, are missing. Its magnetic order, with its orbitals, has less symmetry than the given structure, and so adds to any difference between polarisations. Domains, or warmth, would average that part out.", "The onsets share the error of HSE06's gap. In our tests on 44 magnetic insulators of 3d metals, HSE06 missed the measured gap, mostly an edge of absorption, by 0.7 eV on average, and was usually too wide.", "Coordinates of k are in the reciprocal axes of the conventional cell.", "The remaining notes are on the crystal's structure and ground state.", "In our tests on oxides, the gap in r²SCAN with a U missed measured ones by 0.5 eV on average, and was about as often too wide as too narrow.", "r²SCAN+U can choose the wrong magnetic order, or give one to a crystal that really has none."], "caution": "The crystal's structure or ground state is in some doubt; see the notes after the results.", "values": {"refractive_index_at_long_wavelengths": 1.93, "electronic_permittivity": 3.72, "refractive_index_at_589_nm": 2.01, "refractive_index_at_589_nm_by_polarisation": {"at 53° from a": 1.97, "along b": 2.01, "at 36° from c": 2.05}, "birefringence_at_long_wavelengths": 0.073, "birefringence_at_589_nm": 0.077, "abbe_number": 10, "onset_of_direct_absorption_at_1_per_μm_eV": 2.9, "onset_above_band_gap_eV": 0.04, "onset_of_direct_absorption_at_10_per_μm_eV": 3.01, "direct_absorption_at_589_nm_per_μm": 0, "efficiency_of_an_ideal_solar_cell_0.5_μm_thick_by_direct_absorption_percent": 5.7}, "structure": {"cell": {"a": 7.916, "b": 4.814, "c": 10.533, "beta": 107.04}, "sites": [["Mn", "2a", 0, 0, 0], ["Mn", "4e", 0.208, 0.0287, 0.3317], ["Mn", "4e", 0.4266, 0.0175, 0.104], ["Si", "4e", 0.2114, 0.5784, 0.141], ["O", "4e", 0.0421, 0.7112, 0.1779], ["O", "4e", 0.1967, 0.7077, 0.9946], ["O", "4e", 0.2253, 0.2402, 0.1423], ["O", "4e", 0.3842, 0.7391, 0.2401], ["O", "4e", 0.4032, 0.1973, 0.9415]], "relaxed_in": "r²SCAN+U (U = 1.7 eV on Mn)", "starting_structure": "a calculated one from the Materials Project"}, "ground_state": {"method": "r²SCAN+U", "program": "dft", "energy_above_hull_meV_per_atom": 32, "magnetic_order": "antiferromagnetic"}, "notes_on_the_results": {"notes": ["Every transition is moved up by 1.26 eV, which makes the least direct gap 2.87 eV, as in HSE06. That is also its band gap, to within 0.02 eV.", "The transition across r²SCAN+U's least direct gap, at the zone-boundary point k = (0.5, 0.5, 0), is weak: its Kane energy 2|p|²/m is 0.04 eV, as a mean over polarisations. No transition at that point up to 3.0 eV higher has a mean Kane energy of 1 eV.", "The polarisations' onsets lie close together: their spread, from where one reaches 1 per μm to where all do, is 0.03 eV.", "Up to 10 eV, the mean ε₂, smoothed by 0.1 eV, has peaks of 2.3 at 3.1 eV, 0.75 at 4.7 eV, 2.8 at 6.0 eV and 2.6 at 8.0 eV.", "Sunlight (AM1.5G) offers 2.7 mA/cm² above the band gap of 2.86 eV, of which a film 500 nm thick on a mirror, with no reflection at its front, absorbs 2.4. With only the radiative loss of a perfect absorber with that gap, a film's efficiency would be 5.7%.", "The remaining notes are on the crystal's structure and ground state.", "In its magnetic order, a distortion shifts atoms by up to 0.01 Å, which is averaged out in the structure that is given."]}, "run_times": {"this_property": ["HSE06 single point with band energies (34 atoms, 18 k-points, bands at 8 k-points, spin-polarised): 2.9 min on 16 vCPUs (AMD EPYC).", "r²SCAN+U single point with independent-particle optics (34 atoms, 96 k-points, 48-point k-mesh for the optics, 282 bands, k·p interpolation between the k-points, spin-polarised): 3.5 min on 16 vCPUs (AMD EPYC).", "r²SCAN+U single point with independent-particle optics (34 atoms, 96 k-points, 1 k-point for the optics, 96 empty bands, spin-polarised): 3.9 min on 16 vCPUs (AMD EPYC).", "Together these used 2.7 vCPU-hours."]}}